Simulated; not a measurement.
{"series": "Selective deposition: a layer of each inhibitor on amorphous InGaZnO₄ with 6.9 OH per nm²", "what_changes": "the inhibitor", "about": "These values are gathered from the members' own records, and the series may have further members that aren't given here. A pair of members is compared in the methods that have both. The methods disagree on it if two put it in opposite orders, each by more than any stated margin, and it's otherwise too close to tell if one is within that margin. Signs are counted likewise. A percentage is null where the mean size is within the margin. Agreement between methods doesn't show that they're right.", "quantities": [{"quantity": "the energy of adding the first molecule, in eV", "methods_and_checks": ["Plane-wave PAW DFT on slabs in the DFT code, with no zero-point terms. Learned potentials proposed the packings, r²SCAN+rVV10 relaxed them, and any other method is a single point on those. Each energy is that of its own equation, and the full layer is by our own criterion. A lower packing may exist. This method's transition states missed our check against measurements: r²SCAN+rVV10 put 18 of 19, mostly of small molecules on silicon and metals, lower against the gas than experiments do, and was off by 0.38 eV on average (76% of their mean size, or 3.7 decades in a rate at 250 °C), and rev-vdW-DF2 by 0.30 eV (59%). A second check judged r²SCAN+rVV10's mean errors by pass marks that we fixed beforehand. Its measurements are mostly of small molecules, and its desorptions mostly of weakly bound ones, near 200 K. The 55 free-energy barriers to desorption from metals were 22% off, mostly too high, which passes, but is no better than guessing one value for all (rev-vdW-DF2 was 30% off, mostly too low, and misses). Without Au and Ag r²SCAN+rVV10's error is 32%, which would miss. The 31 on bare oxides and graphite were 18% off, which passes (rev-vdW-DF2 was 29% off, and misses). The 20 prefactors of desorption were 1.5 decades off, mostly too high, which only just passes, but is no better than guessing one value for all. The 16 free-energy barriers to a first reaction on metals were 26% off, mostly too low, which misses (rev-vdW-DF2 was 26% off, mostly too low, and misses). The 14 free-energy barriers to a layer's decomposition on metals were 51% off, mostly too high, which misses, and is no better than guessing one value for all (rev-vdW-DF2 was 50% off, and misses). The worst was four times too high, in a perfect layer that left its fragments no free site, and 3 more layers gave no value. The 10 chances that a precursor reacts at a collision were 4.2 decades off, too high in 8, which misses, and is no better than guessing one value for all (rev-vdW-DF2 was 4.0 decades off, too high in 8, and misses). About half of those references are our estimates from the dose that saturates a face, whereas the calculation is for its best site. The 12 chances that H₂ or CH₄ reacts at a collision with a metal were 1.6 decades off, too high in 12, which passes (rev-vdW-DF2 was 1.0 decades off, too high in 10, and passes). The 43 full layers' densities were 27% off, which misses. On metals the outcome was right for 42 of 43 molecules that react on heating, and 18 of 27 that leave whole, which misses. Another 5 of its slowest cases hadn't ended. No rate was checked for a precursor of Mo, Ru or Hf, on a native oxide, or for any precursor on a layer. These are calculated steps on ideal slabs, and no forecast of whether or where a film grows, even where the methods agree. A rule that we built on such steps called 22 of 50 published cases of selective deposition rightly (44%), where always saying “no selectivity” gets 25."], "members": [{"member": "BuSH [butanethiol]", "note": "BuSH + OH* → C₄H₉S* + H₂O, up to 5.2 per nm².", "r²SCAN+rVV10": -0.8, "rev-vdW-DF2": -0.75, "optB88-vdW": -0.9, "HSE06-D3(BJ)": -0.96}, {"member": "SiMe₃(NMe₂) [(dimethylamino)trimethylsilane]", "note": "SiMe₃(NMe₂) + H* → SiC₃H₉* + C₂H₇N, up to 3.4 per nm².", "r²SCAN+rVV10": -1.07, "rev-vdW-DF2": -0.93, "optB88-vdW": -1.11, "HSE06-D3(BJ)": -1.12, "ωB97M-V": -1.09}, {"member": "aniline", "note": "aniline + OH* → C₆H₆N* + H₂O, up to 4.3 per nm². Its own record lists a doubt.", "r²SCAN+rVV10": -0.31, "rev-vdW-DF2": -0.26, "optB88-vdW": -0.41, "HSE06-D3(BJ)": -0.46}], "agreement": {"margin": 0.03, "all methods": {"on_each_member's_sign": {"agree": 3, "disagree": 0}, "on_each_pair's_order": {"agree": 3, "disagree": 0}}, "rev-vdW-DF2 against r²SCAN+rVV10": {"on_each_member's_sign": {"agree": 3, "disagree": 0}, "on_each_pair's_order": {"agree": 3, "disagree": 0}, "mean_difference": 0.08, "mean_absolute_difference_as_percent_of_the_mean_size": 11.0, "mean_absolute_difference_in_changes_between_members_as_percent_of_their_mean_size": 11.8}, "optB88-vdW against r²SCAN+rVV10": {"on_each_member's_sign": {"agree": 3, "disagree": 0}, "on_each_pair's_order": {"agree": 3, "disagree": 0}, "mean_difference": -0.08, "mean_absolute_difference_as_percent_of_the_mean_size": 11.0, "mean_absolute_difference_in_changes_between_members_as_percent_of_their_mean_size": 7.9}, "HSE06-D3(BJ) against r²SCAN+rVV10": {"on_each_member's_sign": {"agree": 3, "disagree": 0}, "on_each_pair's_order": {"agree": 3, "disagree": 0}, "mean_difference": -0.12, "mean_absolute_difference_as_percent_of_the_mean_size": 16.5, "mean_absolute_difference_in_changes_between_members_as_percent_of_their_mean_size": 14.5}}}, {"quantity": "the mean energy of adding a molecule, up to the full layer, in eV", "methods_and_checks": ["Plane-wave PAW DFT on slabs in the DFT code, with no zero-point terms. Learned potentials proposed the packings, r²SCAN+rVV10 relaxed them, and any other method is a single point on those. Each energy is that of its own equation, and the full layer is by our own criterion. A lower packing may exist. This method's transition states missed our check against measurements: r²SCAN+rVV10 put 18 of 19, mostly of small molecules on silicon and metals, lower against the gas than experiments do, and was off by 0.38 eV on average (76% of their mean size, or 3.7 decades in a rate at 250 °C), and rev-vdW-DF2 by 0.30 eV (59%). A second check judged r²SCAN+rVV10's mean errors by pass marks that we fixed beforehand. Its measurements are mostly of small molecules, and its desorptions mostly of weakly bound ones, near 200 K. The 55 free-energy barriers to desorption from metals were 22% off, mostly too high, which passes, but is no better than guessing one value for all (rev-vdW-DF2 was 30% off, mostly too low, and misses). Without Au and Ag r²SCAN+rVV10's error is 32%, which would miss. The 31 on bare oxides and graphite were 18% off, which passes (rev-vdW-DF2 was 29% off, and misses). The 20 prefactors of desorption were 1.5 decades off, mostly too high, which only just passes, but is no better than guessing one value for all. The 16 free-energy barriers to a first reaction on metals were 26% off, mostly too low, which misses (rev-vdW-DF2 was 26% off, mostly too low, and misses). The 14 free-energy barriers to a layer's decomposition on metals were 51% off, mostly too high, which misses, and is no better than guessing one value for all (rev-vdW-DF2 was 50% off, and misses). The worst was four times too high, in a perfect layer that left its fragments no free site, and 3 more layers gave no value. The 10 chances that a precursor reacts at a collision were 4.2 decades off, too high in 8, which misses, and is no better than guessing one value for all (rev-vdW-DF2 was 4.0 decades off, too high in 8, and misses). About half of those references are our estimates from the dose that saturates a face, whereas the calculation is for its best site. The 12 chances that H₂ or CH₄ reacts at a collision with a metal were 1.6 decades off, too high in 12, which passes (rev-vdW-DF2 was 1.0 decades off, too high in 10, and passes). The 43 full layers' densities were 27% off, which misses. On metals the outcome was right for 42 of 43 molecules that react on heating, and 18 of 27 that leave whole, which misses. Another 5 of its slowest cases hadn't ended. No rate was checked for a precursor of Mo, Ru or Hf, on a native oxide, or for any precursor on a layer. These are calculated steps on ideal slabs, and no forecast of whether or where a film grows, even where the methods agree. A rule that we built on such steps called 22 of 50 published cases of selective deposition rightly (44%), where always saying “no selectivity” gets 25."], "members": [{"member": "BuSH [butanethiol]", "note": "BuSH + OH* → C₄H₉S* + H₂O, up to 5.2 per nm².", "r²SCAN+rVV10": -0.48, "rev-vdW-DF2": -0.49, "optB88-vdW": -0.62, "HSE06-D3(BJ)": -0.67}, {"member": "SiMe₃(NMe₂) [(dimethylamino)trimethylsilane]", "note": "SiMe₃(NMe₂) + H* → SiC₃H₉* + C₂H₇N, up to 3.4 per nm².", "r²SCAN+rVV10": -0.92, "rev-vdW-DF2": -0.76, "optB88-vdW": -0.95, "HSE06-D3(BJ)": -0.97, "ωB97M-V": -0.96}, {"member": "aniline", "note": "aniline + OH* → C₆H₆N* + H₂O, up to 4.3 per nm². Its own record lists a doubt.", "r²SCAN+rVV10": -0.04, "rev-vdW-DF2": -0.02, "optB88-vdW": -0.17, "HSE06-D3(BJ)": -0.19}], "agreement": {"margin": 0.03, "all methods": {"on_each_member's_sign": {"agree": 2, "disagree": 0, "too_close_to_tell": 1}, "on_each_pair's_order": {"agree": 3, "disagree": 0}}, "rev-vdW-DF2 against r²SCAN+rVV10": {"on_each_member's_sign": {"agree": 2, "disagree": 0, "too_close_to_tell": 1}, "on_each_pair's_order": {"agree": 3, "disagree": 0}, "mean_difference": 0.0567, "mean_absolute_difference_as_percent_of_the_mean_size": 13.2, "mean_absolute_difference_in_changes_between_members_as_percent_of_their_mean_size": 19.3}, "optB88-vdW against r²SCAN+rVV10": {"on_each_member's_sign": {"agree": 3, "disagree": 0}, "on_each_pair's_order": {"agree": 3, "disagree": 0}, "mean_difference": -0.1, "mean_absolute_difference_as_percent_of_the_mean_size": 20.8, "mean_absolute_difference_in_changes_between_members_as_percent_of_their_mean_size": 12.5}, "HSE06-D3(BJ) against r²SCAN+rVV10": {"on_each_member's_sign": {"agree": 3, "disagree": 0}, "on_each_pair's_order": {"agree": 3, "disagree": 0}, "mean_difference": -0.13, "mean_absolute_difference_as_percent_of_the_mean_size": 27.1, "mean_absolute_difference_in_changes_between_members_as_percent_of_their_mean_size": 15.9}}}]}